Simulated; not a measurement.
{"formula": "Ti4Cr2C3As3", "space_group": "C2/c", "property": "Bader charges", "method": {"name": "r²SCAN, with Bader's analysis of the density", "program": "our DFT code", "known_error": "In our tests on over 100 crystals, our DFT code's and VASP's mean charges of an element differed by 0.01 e in the median, and by about 0.3 e at most, in perchlorates, where our DFT code's match a calculation with all the electrons."}, "notes": ["A Bader charge is not an oxidation state: in a salt it's usually smaller, and in an alloy it also counts how the atoms share the space.", "Our own script averages the atoms' charges, and gives any maximum of the density on a bond between two like atoms of a non-metal or metalloid to those atoms.", "Electrons between the atoms, as in an electride, count as an atom's unless the density has a maximum there.", "The remaining notes are on the crystal's structure and ground state.", "r²SCAN puts the magnetic metals Cr, Fe and Co too low in energy beside many of their compounds, so one that has been made can seem unstable, most of all where that element is among its competing phases.", "r²SCAN can give a metal moments that are too large, or that the real one lacks, and can choose the wrong order."], "structure": {"cell": {"a": 9.547, "b": 5.508, "c": 12.037, "beta": 105.28}, "sites": [["Ti", "8f", 0.1159, 0.0822, 0.0977], ["Ti", "8f", 0.2169, 0.0837, 0.4023], ["Cr", "8f", 0.0548, 0.4161, 0.9122], ["C", "4c", 0.25, 0.25, 0], ["C", "8f", 0.0837, 0.2487, 0.5], ["As", "4e", 0, 0.9005, 0.25], ["As", "8f", 0.1588, 0.4243, 0.2497]], "relaxed_in": "r²SCAN", "starting_structure": "a calculated one from the Open Quantum Materials Database"}, "values": {"mean_charges_e": {"Ti": 1.61, "Cr": 1.14, "C": -1.85, "As": -1.05}, "mean_basin_volumes_Å3": {"Ti": 8.8, "Cr": 9.4, "C": 12.8, "As": 20.1}}, "ground_state": {"method": "r²SCAN", "program": "our DFT code", "energy_above_hull_meV_per_atom": 92, "magnetic_order": "antiferromagnetic"}, "run_times": {"this_property": ["Our DFT code, r²SCAN single point with Bader charges (24 atoms, 288 k-points, spin-polarised): 5.2 min on 16 vCPUs (Intel Xeon)."]}}